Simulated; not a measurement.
{"formula": "YNiRu2B", "space_group": "P4/mmm", "property": "plasma frequency and Fermi velocity", "method": {"name": "r²SCAN", "program": "The DFT code and BoltzTraP2 26.3.1", "known_error": "In our tests on 28 metals, its plasma frequencies missed the measured ones by 13% in the median and were mostly too high, most of all in the magnets Fe and FeSn, at 1.7 and 2.6 times the measured."}, "notes": ["BoltzTraP2 interpolated the bands from 270 irreducible k-points. The sums over the Fermi surface are at 300 K, without spin–orbit coupling. The plasma frequency is Drude's, unscreened. All electrons are taken to have one mean free path λ, which isn't calculated. Correlations that make electrons heavier are left out.", "These are the figures of the magnetic order that is given, and can change much with that order."], "caution": "The crystal's structure or ground state is in some doubt; see the notes after the results.", "structure": {"cell": {"a": 4.194, "c": 3.951}, "sites": [["Y", "1a", 0, 0, 0], ["Ni", "1c", 0.5, 0.5, 0], ["Ru", "2e", 0, 0.5, 0.5], ["B", "1d", 0.5, 0.5, 0.5]], "relaxed_in": "r²SCAN", "starting_structure": "a calculated one from the Alexandria database"}, "values": {"plasma_frequency_eV": 4.12, "rms_fermi_velocity_1e5_m_per_s": 3.71, "resistivity_times_mean_free_path_1e-16_ohm_m2": 12.4, "lowest_plasma_frequency_eV": 2.9, "highest_plasma_frequency_eV": 4.61, "resistivity_times_mean_free_path_along_best_axis_1e-16_ohm_m2": 10.0, "resistivity_times_mean_free_path_along_worst_axis_1e-16_ohm_m2": 23.5, "spin_polarisation_of_current_percent": -15}, "ground_state": {"method": "r²SCAN", "program": "dft", "energy_above_hull_meV_per_atom": 70, "magnetic_order": "ferromagnetic", "kind_of_order_is_decided_in_this_method": false}, "notes_on_the_results": {"notes": ["The plasma frequency is 4.61 eV in the ab plane and 2.90 along c, with a root mean square of 4.12.", "The resistivity times λ is 10.0 × 10⁻¹⁶ Ω m² in the ab plane and 23.5 along c, with a harmonic mean of 12.4.", "The mean plasma frequency is 2.69 eV for the majority spin and 3.12 eV for the minority spin, which add in squares. In these sums the two spins have 0.49 and 0.17 states per eV and atom, with root-mean-square velocities of 2.82 and 5.51 × 10⁵ m/s. With one relaxation time, the current's spin polarisation is 15%, in favour of the minority spin.", "The remaining notes are on the crystal's structure and ground state.", "The magnetic order is undecided, since the lowest states are too close to rank with confidence. DFT often gives a metal weak moments that the real one lacks, so this one's may not be real."]}, "run_times": {"this_property": ["r²SCAN single point with band energies (5 atoms, 1,296 k-points, bands at 112 k-points, spin-polarised): 22 s on 4 vCPUs (AMD EPYC).", "r²SCAN single point with band energies, 2 runs (5 atoms, 1,296 k-points, spin-polarised): 10 s (bands at 270 k-points) and 16 s (bands at 320 k-points) on 16 vCPUs (AMD EPYC).", "BoltzTraP2, band interpolation and Boltzmann transport, 2 runs (5 atoms, 11 bands): 6 s (112 irreducible k-points) and 9 s (270 irreducible k-points) on 4 vCPUs (AMD EPYC).", "Together these used 9.4 vCPU-minutes."]}}